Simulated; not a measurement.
{"formula": "V2Ga3", "space_group": "P4/m", "property": "relaxed structure and formation energy", "method": {"name": "r²SCAN", "program": "dft", "known_error": "On magnetic metals in our tests, it missed measured formation enthalpies by 0.08 eV per atom and volumes by 2% on average. Its competing phases and elements may have used any of our builds. Put on one zero, their energies agreed within 0.13 meV per atom in nine of ten, but about one magnetic run in fifty ended in another state."}, "notes": ["A learned potential took the relaxation's first steps, and DFT finished it. No distortion of lower symmetry was looked for, except any that an order of spins or orbitals brings, so the crystal may be unstable against one.", "The hull is built from a list of measured and predicted phases of these elements, in the same method. Most of those were relaxed by a learned potential and then loosely by DFT, which in a few left the potential's cell as it was.", "In our tests the cohesive energies of 22 transition metals missed by 0.4 eV per atom on average, and a compound carries its elements' errors in proportion.", "The states at the Fermi level are averaged over about 0.1 eV.", "A label such as Ga1 counts that element's sites, in the structure's order.", "The formation energy is relative to bcc V and α-Ga.", "Our list of phases has no other structure of this formula, so none was compared."], "caution": "Some of these results are doubtful; see the notes after them.", "values": {"formation_energy_eV_per_atom": -0.225, "energy_above_hull_meV_per_atom": 78, "cohesive_energy_eV_per_atom": 3.8, "band_gap_eV": 0.0, "states_at_fermi_level_per_eV_per_atom": 0.45, "unenhanced_sommerfeld_coefficient_mJ_per_K2_per_mol_of_atoms": 1.07, "density_g_per_cm3": 7.22, "volume_Å3_per_atom": 14.32, "magnetic_order": "antiferromagnetic", "kind_of_order_is_decided_in_this_method": true, "net_moment_μB_per_formula_unit": 0.0, "dimensions_of_bonding": 3, "is_polar": false, "nearest_neighbours_Å": {"Ga–Ga": 2.53, "V–Ga": 2.54}, "neighbours": {"V": "9 Ga at 2.54 to 2.79 Å and 3 V (2 at 2.75 and 1 at 2.79 Å) [cuboctahedron]", "Ga1": "4 V at 2.54 Å and 8 Ga at 2.83 Å [cuboctahedron]", "Ga2": "4 Ga at 2.60 Å and 8 V at 2.79 Å [cuboctahedron]", "Ga3": "6 Ga at 2.53 to 2.83 Å and 6 V (2 at 2.67, 2 at 2.73 and 2 at 2.78 Å) [cuboctahedron]"}, "lowest_mixture_of_other_formulas": [{"formula": "VGa", "space_group": "P4/mmm", "share_of_atoms": 0.533, "formation_energy_eV_per_atom": -0.301, "structure_is_by_analogy": true}, {"formula": "V2Ga5", "space_group": "P4/mbm", "share_of_atoms": 0.467, "formation_energy_eV_per_atom": -0.305, "structure_is_from": "the Materials Project"}], "energy_above_that_mixture_meV_per_atom": 78}, "structure": {"cell": {"a": 5.973, "c": 4.012}, "sites": [["V", "4j", 0.1986, 0.3768, 0], ["Ga", "1a", 0, 0, 0], ["Ga", "1d", 0.5, 0.5, 0.5], ["Ga", "4k", 0.1051, 0.684, 0.5]], "relaxed_in": "r²SCAN", "before_relaxation": {"source": "a calculated one from the Alexandria database", "space_group": "P4/m", "cell": {"a": 6.036, "c": 3.953}, "sites": [["V", "4j", 0.1992, 0.3761, 0], ["Ga", "1a", 0, 0, 0], ["Ga", "1d", 0.5, 0.5, 0.5], ["Ga", "4k", 0.1047, 0.683, 0.5]]}}, "notes_on_the_results": {"notes": ["Only some starts reach its moments, and DFT often gives such a metal moments that the real one lacks, so this one's may not be real."]}, "run_times": {"relaxation_and_ground_state": ["The learned potential PET-OMat, first guess at the structure, which DFT may not use (10 atoms): 9 s on 4 vCPUs (Intel Xeon).", "r²SCAN single point, 8 runs (10 atoms): from 7 s (216 k-points, light settings) to 25 s (216 k-points, spin-polarised, light settings) on 4 vCPUs, summing to 2.1 min.", "r²SCAN single point, 19 runs (spin-polarised): from 6 s (20 atoms, 108 k-points, light settings) to 34 s (10 atoms, 216 k-points, light settings) on 16 vCPUs (AMD EPYC), summing to 3.4 min.", "r²SCAN relaxation, 5 runs (spin-polarised): from 10 s (10 atoms, 300 k-points, 5 steps) to 18 s (10 atoms, 300 k-points, 6 steps) on 16 vCPUs, summing to 77 s.", "r²SCAN single point with band energies (20 atoms, 300 k-points, bands at 122 k-points, spin-polarised): 32 s on 16 vCPUs (AMD EPYC).", "Together these used 93 vCPU-minutes."]}}